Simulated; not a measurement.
{"formula": "Fe6V12O35", "space_group": "P1", "property": "electric field gradients and quadrupole couplings", "method": {"name": "r²SCAN+U (U = 2.5 eV on Fe and 1 eV on V)", "program": "dft", "known_error": "In our tests on 74 crystals, none a known magnet or with a U, 83 quadrupole couplings lay typically 10% from the measured ones, but small ones can be far off, and in four salts with nearly degenerate d orbitals Fe's Mössbauer splittings were mostly 1.6 to 3 times too large."}, "notes": ["The gradients are for atoms at rest. Vzz is the tensor's principal value of largest size. A coupling is the size of eQVzz/h, for the isotope's tabulated quadrupole moment Q (Stone, IAEA, INDC(NDS)-0833, 2021). A site's number counts its element's sites in the structure's order.", "The gradients are those of the magnetic state, whose order, uneven filling of the orbitals or slight distortion can give a site a gradient or an asymmetry that the structure's symmetry forbids. Where it makes a site's atoms differ, the largest is given. An NQR line leaves out the hyperfine field of that order, which would split it.", "The remaining notes are on the crystal's structure and ground state.", "In our tests on oxides, the gap in r²SCAN with a U missed measured ones by 0.5 eV on average, and was about as often too wide as too narrow.", "r²SCAN+U can choose the wrong magnetic order, or give one to a crystal that really has none."], "caution": "Some of these results are doubtful; see the notes after them.", "values": {"sites": {"Fe1": {"Vzz_1e21_V_per_m2": 2.37, "asymmetry": 0.5}, "Fe2": {"Vzz_1e21_V_per_m2": 7.66, "asymmetry": 0.2}, "Fe3": {"Vzz_1e21_V_per_m2": -4.61, "asymmetry": 0.66}, "Fe4": {"Vzz_1e21_V_per_m2": 17.1, "asymmetry": 0.26}, "Fe5": {"Vzz_1e21_V_per_m2": 17.6, "asymmetry": 0.25}, "Fe6": {"Vzz_1e21_V_per_m2": 17.3, "asymmetry": 0.19}, "V1": {"Vzz_1e21_V_per_m2": 6.03, "asymmetry": 0.51, "Vzz_axis": "at 49° to its shortest bond (to O)", "isotope": "51V", "quadrupole_coupling_size_MHz": 7.58, "highest_NQR_line_MHz": 1.58}, "V2": {"Vzz_1e21_V_per_m2": 1.2, "asymmetry": 0.94, "Vzz_axis": "at 21° to its shortest bond (to O)", "isotope": "51V", "quadrupole_coupling_size_MHz": 1.51, "highest_NQR_line_MHz": 0.294}, "V3": {"Vzz_1e21_V_per_m2": -1.41, "asymmetry": 0.96, "Vzz_axis": "at 86° to its shortest bond (to O)", "isotope": "51V", "quadrupole_coupling_size_MHz": 1.78, "highest_NQR_line_MHz": 0.343}, "V4": {"Vzz_1e21_V_per_m2": 1.45, "asymmetry": 0.62, "Vzz_axis": "at 88° to its shortest bond (to O)", "isotope": "51V", "quadrupole_coupling_size_MHz": 1.82, "highest_NQR_line_MHz": 0.374}, "V5": {"Vzz_1e21_V_per_m2": -1.76, "asymmetry": 0.97, "isotope": "51V", "quadrupole_coupling_size_MHz": 2.21, "highest_NQR_line_MHz": 0.426}, "V6": {"Vzz_1e21_V_per_m2": 0.92, "asymmetry": 0.65, "Vzz_axis": "at 68° to its shortest bond (to O)", "isotope": "51V", "quadrupole_coupling_size_MHz": 1.15, "highest_NQR_line_MHz": 0.237}, "V7": {"Vzz_1e21_V_per_m2": 2.73, "asymmetry": 0.15, "Vzz_axis": "towards a neighbouring O", "isotope": "51V", "quadrupole_coupling_size_MHz": 3.43, "highest_NQR_line_MHz": 0.734}, "V8": {"Vzz_1e21_V_per_m2": 9.24, "asymmetry": 0.16, "Vzz_axis": "towards a neighbouring O", "isotope": "51V", "quadrupole_coupling_size_MHz": 11.6, "highest_NQR_line_MHz": 2.48}, "V9": {"Vzz_1e21_V_per_m2": 6.07, "asymmetry": 0.69, "Vzz_axis": "at 56° to its shortest bond (to O)", "isotope": "51V", "quadrupole_coupling_size_MHz": 7.63, "highest_NQR_line_MHz": 1.55}, "V10": {"Vzz_1e21_V_per_m2": -7.19, "asymmetry": 0.31, "Vzz_axis": "towards a neighbouring O", "isotope": "51V", "quadrupole_coupling_size_MHz": 9.05, "highest_NQR_line_MHz": 1.92}, "V11": {"Vzz_1e21_V_per_m2": 0.9, "asymmetry": 0.63, "Vzz_axis": "at 50° to its shortest bond (to O)", "isotope": "51V", "quadrupole_coupling_size_MHz": 1.13, "highest_NQR_line_MHz": 0.232}, "V12": {"Vzz_1e21_V_per_m2": -1.47, "asymmetry": 0.91, "Vzz_axis": "at 17° to its shortest bond (to O)", "isotope": "51V", "quadrupole_coupling_size_MHz": 1.85, "highest_NQR_line_MHz": 0.361}, "O1": {"Vzz_1e21_V_per_m2": 3.13, "asymmetry": 0.74, "isotope": "17O", "quadrupole_coupling_size_MHz": 1.94, "highest_NQR_line_MHz": 0.535}, "O2": {"Vzz_1e21_V_per_m2": -3.39, "asymmetry": 0.95, "isotope": "17O", "quadrupole_coupling_size_MHz": 2.1, "highest_NQR_line_MHz": 0.56}, "O3": {"Vzz_1e21_V_per_m2": 1.66, "asymmetry": 0.7, "isotope": "17O", "quadrupole_coupling_size_MHz": 1.03, "highest_NQR_line_MHz": 0.286}, "O4": {"Vzz_1e21_V_per_m2": -4.81, "asymmetry": 0.27, "isotope": "17O", "quadrupole_coupling_size_MHz": 2.97, "highest_NQR_line_MHz": 0.88}, "O5": {"Vzz_1e21_V_per_m2": 3.32, "asymmetry": 0.24, "isotope": "17O", "quadrupole_coupling_size_MHz": 2.06, "highest_NQR_line_MHz": 0.61}, "O6": {"Vzz_1e21_V_per_m2": 2.38, "asymmetry": 0.37, "isotope": "17O", "quadrupole_coupling_size_MHz": 1.48, "highest_NQR_line_MHz": 0.431}, "O7": {"Vzz_1e21_V_per_m2": -3.62, "asymmetry": 0.94, "isotope": "17O", "quadrupole_coupling_size_MHz": 2.24, "highest_NQR_line_MHz": 0.598}, "O8": {"Vzz_1e21_V_per_m2": -3.82, "asymmetry": 0.71, "isotope": "17O", "quadrupole_coupling_size_MHz": 2.36, "highest_NQR_line_MHz": 0.655}, "O9": {"Vzz_1e21_V_per_m2": -3.7, "asymmetry": 0.98, "isotope": "17O", "quadrupole_coupling_size_MHz": 2.29, "highest_NQR_line_MHz": 0.607}, "O10": {"Vzz_1e21_V_per_m2": 3.54, "asymmetry": 0.3, "isotope": "17O", "quadrupole_coupling_size_MHz": 2.19, "highest_NQR_line_MHz": 0.647}, "O11": {"Vzz_1e21_V_per_m2": -3.41, "asymmetry": 0.81, "isotope": "17O", "quadrupole_coupling_size_MHz": 2.11, "highest_NQR_line_MHz": 0.577}, "O12": {"Vzz_1e21_V_per_m2": 2.91, "asymmetry": 0.66, "isotope": "17O", "quadrupole_coupling_size_MHz": 1.8, "highest_NQR_line_MHz": 0.504}, "O13": {"Vzz_1e21_V_per_m2": 3.35, "asymmetry": 0.6, "isotope": "17O", "quadrupole_coupling_size_MHz": 2.08, "highest_NQR_line_MHz": 0.587}, "O14": {"Vzz_1e21_V_per_m2": -5.29, "asymmetry": 0.44, "isotope": "17O", "quadrupole_coupling_size_MHz": 3.27, "highest_NQR_line_MHz": 0.948}, "O15": {"Vzz_1e21_V_per_m2": 3.0, "asymmetry": 0.99, "isotope": "17O", "quadrupole_coupling_size_MHz": 1.85, "highest_NQR_line_MHz": 0.492}, "O16": {"Vzz_1e21_V_per_m2": -3.62, "asymmetry": 0.88, "isotope": "17O", "quadrupole_coupling_size_MHz": 2.24, "highest_NQR_line_MHz": 0.605}, "O17": {"Vzz_1e21_V_per_m2": 2.67, "asymmetry": 0.2, "isotope": "17O", "quadrupole_coupling_size_MHz": 1.65, "highest_NQR_line_MHz": 0.492}, "O18": {"Vzz_1e21_V_per_m2": 2.65, "asymmetry": 0.38, "isotope": "17O", "quadrupole_coupling_size_MHz": 1.64, "highest_NQR_line_MHz": 0.479}, "O19": {"Vzz_1e21_V_per_m2": -4.17, "asymmetry": 0.19, "isotope": "17O", "quadrupole_coupling_size_MHz": 2.58, "highest_NQR_line_MHz": 0.769}, "O20": {"Vzz_1e21_V_per_m2": -1.88, "asymmetry": 0.09, "isotope": "17O", "quadrupole_coupling_size_MHz": 1.16, "highest_NQR_line_MHz": 0.348}, "O21": {"Vzz_1e21_V_per_m2": 3.12, "asymmetry": 0.52, "isotope": "17O", "quadrupole_coupling_size_MHz": 1.93, "highest_NQR_line_MHz": 0.554}, "O22": {"Vzz_1e21_V_per_m2": 3.11, "asymmetry": 0.36, "isotope": "17O", "quadrupole_coupling_size_MHz": 1.93, "highest_NQR_line_MHz": 0.564}, "O23": {"Vzz_1e21_V_per_m2": 3.45, "asymmetry": 0.34, "isotope": "17O", "quadrupole_coupling_size_MHz": 2.13, "highest_NQR_line_MHz": 0.626}, "O24": {"Vzz_1e21_V_per_m2": -3.95, "asymmetry": 0.44, "isotope": "17O", "quadrupole_coupling_size_MHz": 2.45, "highest_NQR_line_MHz": 0.709}, "O25": {"Vzz_1e21_V_per_m2": 3.04, "asymmetry": 0.61, "isotope": "17O", "quadrupole_coupling_size_MHz": 1.88, "highest_NQR_line_MHz": 0.531}, "O26": {"Vzz_1e21_V_per_m2": -3.97, "asymmetry": 0.71, "isotope": "17O", "quadrupole_coupling_size_MHz": 2.46, "highest_NQR_line_MHz": 0.681}, "O27": {"Vzz_1e21_V_per_m2": 2.79, "asymmetry": 0.4, "isotope": "17O", "quadrupole_coupling_size_MHz": 1.72, "highest_NQR_line_MHz": 0.502}, "O28": {"Vzz_1e21_V_per_m2": 2.78, "asymmetry": 0.33, "isotope": "17O", "quadrupole_coupling_size_MHz": 1.72, "highest_NQR_line_MHz": 0.505}, "O29": {"Vzz_1e21_V_per_m2": -3.39, "asymmetry": 0.96, "isotope": "17O", "quadrupole_coupling_size_MHz": 2.1, "highest_NQR_line_MHz": 0.558}, "O30": {"Vzz_1e21_V_per_m2": -3.31, "asymmetry": 0.98, "isotope": "17O", "quadrupole_coupling_size_MHz": 2.05, "highest_NQR_line_MHz": 0.544}, "O31": {"Vzz_1e21_V_per_m2": -3.67, "asymmetry": 0.65, "isotope": "17O", "quadrupole_coupling_size_MHz": 2.27, "highest_NQR_line_MHz": 0.637}, "O32": {"Vzz_1e21_V_per_m2": -4.01, "asymmetry": 0.64, "isotope": "17O", "quadrupole_coupling_size_MHz": 2.48, "highest_NQR_line_MHz": 0.696}, "O33": {"Vzz_1e21_V_per_m2": 3.71, "asymmetry": 0.49, "isotope": "17O", "quadrupole_coupling_size_MHz": 2.29, "highest_NQR_line_MHz": 0.66}, "O34": {"Vzz_1e21_V_per_m2": -4.0, "asymmetry": 0.71, "isotope": "17O", "quadrupole_coupling_size_MHz": 2.48, "highest_NQR_line_MHz": 0.688}, "O35": {"Vzz_1e21_V_per_m2": 3.73, "asymmetry": 0.71, "isotope": "17O", "quadrupole_coupling_size_MHz": 2.31, "highest_NQR_line_MHz": 0.64}}}, "structure": {"cell": {"a": 6.604, "b": 9.468, "c": 10.186, "alpha": 98.64, "beta": 94.05, "gamma": 101.66}, "sites": [["Fe", "1a", 0, 0, 0], ["Fe", "1a", 0.0743, 0.6351, 0.5925], ["Fe", "1a", 0.1325, 0.6985, 0.968], ["Fe", "1a", 0.4451, 0.6831, 0.2012], ["Fe", "1a", 0.6943, 0.0444, 0.7766], ["Fe", "1a", 0.8923, 0.346, 0.3935], ["V", "1a", 0.0063, 0.4088, 0.7617], ["V", "1a", 0.07, 0.0663, 0.3634], ["V", "1a", 0.0771, 0.3727, 0.0844], ["V", "1a", 0.1761, 1.0007, 0.6894], ["V", "1a", 0.4101, 0.3948, 0.479], ["V", "1a", 0.5016, 0.0114, 0.0826], ["V", "1a", 0.5147, 0.3223, 0.8066], ["V", "1a", 0.5789, 0.7534, 0.5704], ["V", "1a", 0.5806, 0.9792, 0.4078], ["V", "1a", 0.5856, 0.3876, 0.1659], ["V", "1a", 0.6253, 0.6965, 0.883], ["V", "1a", 0.9549, 0.6908, 0.2811], ["O", "1a", 0.0215, 0.5869, 0.3933], ["O", "1a", 0.0224, 0.4795, 0.9647], ["O", "1a", 0.047, 0.0395, 0.197], ["O", "1a", 0.09, 0.6163, 0.7817], ["O", "1a", 0.0969, 0.2103, 0.0061], ["O", "1a", 0.0933, 0.0769, 0.5663], ["O", "1a", 0.1384, 0.7074, 0.1684], ["O", "1a", 0.181, 0.2813, 0.3998], ["O", "1a", 0.2261, 0.8341, 0.6223], ["O", "1a", 0.22, 0.3456, 0.7763], ["O", "1a", 0.2593, 0.9206, 0.9925], ["O", "1a", 0.3136, 0.4553, 0.1729], ["O", "1a", 0.3686, 0.0446, 0.3986], ["O", "1a", 0.3658, 0.5694, 0.5461], ["O", "1a", 0.4097, 0.112, 0.7727], ["O", "1a", 0.4334, 0.682, 0.9915], ["O", "1a", 0.4935, 0.3204, 0.6029], ["O", "1a", 0.4797, 0.1765, 0.1529], ["O", "1a", 0.5017, 0.777, 0.3916], ["O", "1a", 0.5493, 0.3542, 0.9756], ["O", "1a", 0.5606, 0.9167, 0.2049], ["O", "1a", 0.568, 0.7977, 0.7655], ["O", "1a", 0.5965, 0.3986, 0.3655], ["O", "1a", 0.6448, 0.9649, 0.5793], ["O", "1a", 0.6371, 0.5316, 0.8051], ["O", "1a", 0.7009, 0.026, 0.9784], ["O", "1a", 0.7134, 0.5993, 0.1949], ["O", "1a", 0.7953, 0.6936, 0.5771], ["O", "1a", 0.7886, 0.2737, 0.78], ["O", "1a", 0.7995, 0.1159, 0.3895], ["O", "1a", 0.8725, 0.779, 0.9697], ["O", "1a", 0.8809, 0.3508, 0.1891], ["O", "1a", 0.9452, 0.8575, 0.3616], ["O", "1a", 0.9566, 0.4213, 0.5913], ["O", "1a", 0.9861, 0.987, 0.799]], "relaxed_in": "r²SCAN+U (U = 2.5 eV on Fe and 1 eV on V)", "starting_structure": "a calculated one from the Materials Project"}, "ground_state": {"method": "r²SCAN+U", "program": "dft", "energy_above_hull_meV_per_atom": 3, "magnetic_order": "antiferromagnetic", "kind_of_order_is_decided_in_this_method": false}, "notes_on_the_results": {"notes": ["By Löwdin's projections, V10's d orbitals hold 3.20 electrons, and dxy + dx²−y² − (dxz + dyz)/2 − dz² is −0.62, with z along the axis of Vzz; V8's d orbitals hold 3.22 electrons, and dxy + dx²−y² − (dxz + dyz)/2 − dz² is +0.40, with z along the axis of Vzz; V9's d orbitals hold 3.16 electrons, and dxy + dx²−y² − (dxz + dyz)/2 − dz² is +0.09, with z along the axis of Vzz. These counts move charge from anions to cations, so they compare only between sites with like neighbours, and to about 0.03 electron. A positive imbalance makes Vzz more positive, but uneven p orbitals, which aren't counted, often outweigh it.", "Where the asymmetry is near 1, Vzz's sign and axis say little.", "The remaining notes are on the crystal's structure and ground state.", "The magnetic order is undecided, since the lowest states are too close to rank with confidence.", "The electrons with a U may settle in several states, and this is the lowest that a search found in this cell."]}, "run_times": {"this_property": ["r²SCAN+U single point with electric field gradients (106 atoms, 36 k-points, spin-polarised): 32 min on 32 vCPUs (Intel Xeon).", "r²SCAN+U single point (106 atoms, 36 k-points, spin-polarised): 32 min on 32 vCPUs (Intel Xeon).", "Together these used 34 vCPU-hours."]}}